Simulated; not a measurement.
{"formula": "HoVO4", "space_group": "I4_1/amd", "property": "surface energy and band edges", "of": {"face": "(1 0 1)", "termination": "Ho, with 2 O at 0.35 Å beneath it as cut"}, "method": {"name": "r²SCAN on a slab, with HSE06 for the band edges that are marked so", "program": "our DFT code", "known_error": "In our tests on ten faces, ionisation energies were on average 0.4 eV off in HSE06 and 0.8 in r²SCAN, and up to 1.1 and 1.7 too low (MgO), and seven faces' affinities 0.3 and 0.4 eV off on average, and up to 0.9 and 1.2; the surface energy is untested."}, "notes": ["The band edges are the crystal's own, and leave out the face's states in the gap.", "The cut breaks 17.9 Ho–O (2.28 to 2.42 Å) bonds per nm², for the two new faces together.", "The band edges leave out the 4f levels of Ho, which may really lie in the gap and set the ionisation energy or the affinity.", "The slab is bare and stoichiometric. A learned potential (PET-OMat) chose its cut and starting positions, from which r²SCAN relaxed it, with its middle held. A reconstruction may have been missed.", "The remaining notes are on the crystal's structure and ground state.", "Ho is calculated as trivalent, with its 4f electrons held in the core, so their moment and levels are left out. Its PAW file is pslibrary's, regenerated with an added f projector that was set by agreement with VASP.", "The gap in r²SCAN is usually too narrow, but the 4f levels that are left out, above all Pr's and Tb's, can really lie inside a wide gap, and make the real one narrower still."], "caution": "The crystal's structure or ground state is in some doubt; see the notes after the results.", "structure": {"origin_choice": 2, "cell": {"a": 7.09, "c": 6.25}, "sites": [["Ho", "4a", 0, 0.75, 0.125], ["V", "4b", 0, 0.25, 0.375], ["O", "16h", 0, 0.0653, 0.2001]], "relaxed_in": "r²SCAN", "starting_structure": "a measured one from the Crystallography Open Database", "slab": {"atoms": 60, "thickness_A": 23.4, "surface_cell": {"a": 5.91, "b": 5.91, "gamma": 106.2}}}, "values": {"surface_energy_J_per_m2": 1.1, "ionisation_energy_eV": 6.12, "electron_affinity_eV": 2.78, "ionisation_energy_hse06_eV": 6.82, "electron_affinity_hse06_eV": 2.33, "gap_at_face_eV": 3.1, "filled_surface_states_above_valence_top_eV": 0.23, "tensile_surface_stress_averaged_over_directions_N_per_m": -0.2, "outer_atoms_move_out_from_slab_middle_A": {"Ho": -0.36}}, "ground_state": {"method": "r²SCAN", "program": "our DFT code", "energy_above_hull_meV_per_atom": 0, "magnetic_order_without_4f_moments": "none"}, "notes_on_the_results": {"notes": ["The remaining notes are on the crystal's structure and ground state.", "Only estimates put some other structures of this formula higher, so one may still be lower. They rest partly on a stored DFT result in our DFT code's r²SCAN+rVV10, shifted by a fit to the scale of our DFT code's r²SCAN, and partly on structures that a learned potential relaxed, and DFT didn't."]}, "run_times": {"this_property": ["The learned potential PET-OMat, first guess at the structure, which DFT may not use (12 atoms): 19 s on 4 vCPUs (Intel Xeon).", "The learned potential PET-OMat, screening and relaxations of candidate slabs, 3 runs (at most 128 atoms): from 92 s (1 face) to 9.9 min (13 faces) on 16 vCPUs (AMD EPYC), summing to 13 min.", "Our DFT code, r²SCAN relaxation in a fixed cell, 6 runs (9 k-points, cell with vacuum): from 15 s (36 atoms, 6 steps) to 23 s (60 atoms, 5 steps) on 16 vCPUs (AMD EPYC), summing to 1.8 min.", "Our DFT code, r²SCAN single point, 7 runs: from 11 s (12 atoms, 80 k-points) to 33 s (36 atoms, 12 k-points, cell with vacuum) on 4 vCPUs (AMD EPYC), summing to 2.4 min.", "Our DFT code, r²SCAN single point, 5 runs (cell with vacuum): from 13 s (36 atoms, 16 k-points) to 24 s (48 atoms, 16 k-points) on 16 vCPUs (AMD EPYC), summing to 84 s.", "Our DFT code, r²SCAN single point with band energies, 3 runs (cell with vacuum): from 24 s (60 atoms, 12 k-points, bands at 16 k-points) to 52 s (60 atoms, 16 k-points, bands at 24 k-points) on 16 vCPUs (AMD EPYC), summing to 1.9 min.", "Our DFT code, r²SCAN single point with band energies, 2 runs (12 atoms, bands at 1 k-point): 7 s (32 k-points) and 7 s (45 k-points) on 4 vCPUs (AMD EPYC).", "Our DFT code, HSE06 single point with band energies (12 atoms, 32 k-points, bands at 1 k-point): 22 s on 16 vCPUs (Intel Xeon).", "Our DFT code, HSE06 single point, 3 runs (36 atoms, cell with vacuum): from 4.7 min to 5.5 min (both of those: 9 k-points) on 16 vCPUs (AMD EPYC), summing to 15 min.", "Together these used 9.2 vCPU-hours.", "These runs were for 3 cuts of its faces together."]}}